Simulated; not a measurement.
{"formula": "ScMgHfFe", "space_group": "P4mm", "property": "magnetic ordering temperature, exchange couplings and magnons", "method": {"name": "r²SCAN linear response, with a classical Monte Carlo", "program": "The DFT code and UppASD 6.0.2"}, "notes": ["The spins are turned slightly, with all the electrons free to relax, and the energy is mapped on E = −Σ J e·e over pairs of unit vectors, so a positive J favours parallel spins.", "The Curie–Weiss temperature is much rougher than an ordering temperature, and can have the wrong sign where couplings compete.", "A coupling's neighbours are the number of such pairs that an atom of its first site has, on average.", "The values leave out spin–orbit coupling.", "The remaining notes are on the crystal's structure and ground state.", "r²SCAN puts the magnetic metals Cr, Fe and Co too low in energy beside many of their compounds, so one that has been made can seem unstable, most of all where that element is among its competing phases.", "r²SCAN can give a metal moments that are too large, or that the real one lacks, and can choose the wrong order."], "caution": "Some of these results are doubtful; see the notes after them.", "values": {"curie_temperature_K": 438, "mean_field_temperature_K": 696, "curie_weiss_temperature_K": 696, "model_keeps_the_order": true, "magnon_bandwidth_meV": 585, "mean_spins_with_what_they_induce_μB": {"Fe": 0.96}, "chief_couplings": [{"pair": "Fe–Fe", "distance_Å": 3.23, "neighbours": 4, "J_meV": 33.6}, {"pair": "Fe–Fe", "distance_Å": 4.57, "neighbours": 4, "J_meV": 2.3}, {"pair": "Fe–Fe", "distance_Å": 6.46, "neighbours": 4, "J_meV": 7.4}, {"pair": "Fe–Fe", "distance_Å": 9.88, "neighbours": 8, "J_meV": 0.3}]}, "structure": {"cell": {"a": 3.229, "c": 7.484}, "sites": [["Sc", "1a", 0, 0, 0], ["Mg", "1b", 0.5, 0.5, 0.3039], ["Hf", "1a", 0, 0, 0.6014], ["Fe", "1b", 0.5, 0.5, 0.7823]], "relaxed_in": "r²SCAN", "starting_structure": "a calculated one from the Alexandria database"}, "ground_state": {"method": "r²SCAN", "program": "dft", "energy_above_hull_meV_per_atom": 87, "magnetic_order": "ferromagnetic", "kind_of_order_is_decided_in_this_method": false}, "notes_on_the_results": {"notes": ["In this calculation it is a metal. The moments on Sc (0.26 μB) and Hf (0.31 μB) count as induced, and not as spins. Induced moments are by Hirshfeld's partitioning.", "All of one atom's couplings add up to: Fe +180 meV. The model fades them out between 12 and 24 Å, and each sum is of the faded ones, though the chief couplings are given whole.", "This order isn't quite stable in the model, but cooling it in UppASD finds nothing that is lower by a thousandth of its energy.", "In one direction its order has next to no stiffness, since its layers or chains are hardly coupled or since couplings cancel, and a lone layer or chain of such spins never quite orders. So the Monte Carlo's figure is only an estimate: the temperature at which the order spreads across the finite sample that was simulated, or across one of its layers. Whether and where the real crystal orders would depend on its anisotropy and on quantum fluctuations, which are left out.", "The magnons are from linear spin-wave theory without anisotropy, and some spins twist almost freely, at least in one direction, so no stiffness is given for the long waves. The higher magnons would be broadened by the electrons' spin flips. The model holds these small moments at a fixed size, so its magnons may be far off.", "The response is on a k-mesh of 1,152 points, with a smearing of 0.1 eV.", "Moments this small change their size as they turn, which the model leaves out, so the temperatures may be wrong by a factor of two or more.", "A metal's distant couplings converge slowly. In our test on 142 metals of up to 16 atoms, by the force theorem, a k-mesh 1.5 times as fine, with the couplings faded out by 36 Å, changed the mean-field temperature by a median 1%. It changed those stiffnesses and magnon speeds that we would give as values by a median 3%, and one in ten by over 14%, and it reversed the order's stability against small turns in 9 of the metals.", "The remaining notes are on the crystal's structure and ground state.", "The magnetic order is undecided, since the lowest states are too close to rank with confidence."]}, "run_times": {"this_property": ["r²SCAN single point (4 atoms, 196 k-points, spin-polarised, light settings): 10 s on 4 vCPUs (Intel Xeon).", "r²SCAN single point with exchange couplings (4 atoms, 1,152 k-points, spin-polarised): 6.1 min on 4 vCPUs (Intel Xeon).", "UppASD, classical Heisenberg Monte Carlo temperature scan with the model's ground state and spin waves (1 spin and 359 couplings per cell, supercells of some thousands of spins): 7.2 min on 2 vCPUs (AMD EPYC).", "Together these used 39 vCPU-minutes."]}}